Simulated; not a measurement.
{"formula": "Hf5Ir3", "space_group": "P6_122", "property": "relaxed structure and formation energy", "method": {"name": "r²SCAN", "program": "our DFT code", "known_error": "On alloys and other crystals with few anions or none in our tests, it missed measured formation enthalpies by 0.05 eV per atom and volumes by 1.5% on average. Its competing phases and elements may have used any of our builds. Put on one zero, their energies agreed within 0.13 meV per atom in nine of ten, but about one magnetic run in fifty ended in another state."}, "notes": ["A learned potential took the relaxation's first steps, and DFT finished it. No distortion of lower symmetry was looked for, except any that an order of spins or orbitals brings, so the crystal may be unstable against one.", "The values with spin–orbit coupling rest on a further run, with no atom moved. All the others leave it out. In our tests on six compounds, our DFT code and VASP differed by 0.01 eV per atom on average in the coupling's effect on the formation energy.", "The hull is built from a list of measured and predicted phases of these elements, in the same method. Most of those were relaxed by a learned potential and then loosely by DFT, which in a few left the potential's cell as it was.", "In our tests the cohesive energies of 22 transition metals missed by 0.4 eV per atom on average, and a compound carries its elements' errors in proportion.", "The states at the Fermi level are averaged over about 0.1 eV.", "A label such as Hf1 counts that element's sites, in the structure's order.", "The formation energy is relative to hcp Hf and fcc Ir.", "The relaxed crystal is itself among the listed phases, one from the Materials Project."], "values": {"formation_energy_eV_per_atom": -0.869, "energy_above_hull_meV_per_atom": 4, "cohesive_energy_eV_per_atom": 7.52, "band_gap_eV": 0.0, "states_at_fermi_level_per_eV_per_atom": 0.8, "unenhanced_sommerfeld_coefficient_mJ_per_K2_per_mol_of_atoms": 1.89, "density_g_per_cm3": 16.08, "volume_Å3_per_atom": 18.96, "magnetic_order": "none", "formation_energy_with_spin_orbit_eV_per_atom": -0.88, "band_gap_with_spin_orbit_eV": 0.0, "states_at_fermi_level_with_spin_orbit_per_eV_per_atom": 0.75, "dimensions_of_bonding": 3, "is_polar": false, "nearest_neighbours_Å": {"Hf–Ir": 2.68}, "neighbours": {"Hf1": "5 Ir (2 at 2.71, 2 at 2.72 and 1 at 2.93 Å) and 8 Hf at 3.26 to 3.48 Å", "Hf2": "6 Ir (2 at 2.69, 2 at 2.91 and 2 at 2.98 Å) and 6 Hf (2 at 2.91, 2 at 3.13 and 2 at 3.23 Å)", "Hf3": "6 Ir (2 at 2.77, 2 at 2.79 and 2 at 2.94 Å) and 8 Hf (2 at 2.91 and 6 at 3.30 to 3.53 Å)", "Hf4": "4 Ir (1 at 2.68, 2 at 2.87 and 1 at 2.93 Å) and 10 Hf at 3.13 to 3.53 Å", "Ir1": "9 Hf at 2.68 to 2.98 Å and 2 Ir at 2.96 Å", "Ir2": "8 Hf at 2.69 to 2.91 Å and 1 Ir at 2.96 Å"}, "lowest_mixture_of_other_formulas": [{"formula": "Hf2Ir", "space_group": "Pnma", "share_of_atoms": 0.75, "formation_energy_eV_per_atom": -0.812, "structure_is_from": "OQMD"}, {"formula": "HfIr", "space_group": "Cmcm", "share_of_atoms": 0.25, "formation_energy_eV_per_atom": -1.053, "structure_is_by_analogy": true}], "energy_above_that_mixture_meV_per_atom": 4}, "structure": {"cell": {"a": 7.881, "c": 16.922}, "sites": [["Hf", "6a", 0.2497, 0, 0], ["Hf", "6b", 0.3793, 0.7586, 0.25], ["Hf", "6b", 0.6564, 0.3128, 0.25], ["Hf", "12c", 0.0105, 0.2374, 0.9922], ["Ir", "6a", 0.6209, 0, 0], ["Ir", "12c", 0.0273, 0.4193, 0.1906]], "relaxed_in": "r²SCAN", "before_relaxation": {"source": "a calculated one from the Materials Cloud three-dimensional crystals database, as copied in the data set Massive Atomic Diversity", "space_group": "P6_122", "cell": {"a": 7.826, "c": 16.788}, "sites": [["Hf", "6a", 0.2483, 0, 0], ["Hf", "6b", 0.3795, 0.759, 0.25], ["Hf", "6b", 0.6562, 0.3124, 0.25], ["Hf", "12c", 0.01, 0.2368, 0.9929], ["Ir", "6a", 0.6192, 0, 0], ["Ir", "12c", 0.0271, 0.419, 0.1908]]}}, "notes_on_the_results": {"notes": ["Another structure of this formula, one from the Materials Project in space group P6_3/mcm, lies 15 meV per atom above the crystal.", "No lower state came from starting with parallel or opposed spins."]}, "run_times": {"relaxation_and_ground_state": ["The learned potential PET-MAD, first guess at the structure, which DFT may not use (48 atoms): 14 s on 4 vCPUs (AMD EPYC).", "Our DFT code, r²SCAN single point, 19 runs (48 atoms): from 2.2 min (18 k-points, spin-polarised) to 18 min (75 k-points, spin-polarised, light settings) on 4 vCPUs, summing to 2.4 h.", "Our DFT code, r²SCAN single point, 3 runs (48 atoms, 75 k-points, spin-polarised, light settings): 77 s to 2.5 min each on 16 vCPUs (AMD EPYC), summing to 6.1 min.", "Our DFT code, r²SCAN single point, 3 runs (spin-polarised, light settings): from 6 s (48 atoms, 75 k-points) to 21 s (96 atoms, 50 k-points) on one H100 GPU, summing to 47 s.", "Our DFT code, r²SCAN relaxation (48 atoms, 75 k-points, 7 steps): 8.3 min on 16 vCPUs (Intel Xeon).", "Our DFT code, r²SCAN single point with band energies (48 atoms, 75 k-points, bands at 45 k-points): 1.8 min on 16 vCPUs (AMD EPYC).", "Our DFT code, r²SCAN single point with density of states (48 atoms, 32 k-points, 256-point k-mesh for the density of states): 3.6 min on 4 vCPUs (Intel Xeon 6975P-C).", "Our DFT code, r²SCAN+SOC single point with density of states (48 atoms, 32 k-points, 256-point k-mesh for the density of states): 8.2 min on 16 vCPUs (AMD EPYC).", "Together these used 16 vCPU-hours and 47 s of an H100."]}}